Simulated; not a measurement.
{"formula": "Cs3SrCu2Br9", "space_group": "P-3m1", "property": "relaxed structure and formation energy", "method": {"name": "r²SCAN+rVV10", "program": "dft", "known_error": "On compounds with a large volume per atom in our tests, it missed measured formation enthalpies by 0.06 eV per atom and volumes by 1.7% on average. Its competing phases and elements may have used any of our builds. Put on one zero, their energies agreed within 0.13 meV per atom in nine of ten, but about one magnetic run in fifty ended in another state."}, "notes": ["A learned potential took the relaxation's first steps, and DFT finished it. No distortion of lower symmetry was looked for, except any that an order of spins or orbitals brings, so the crystal may be unstable against one.", "The hull is built from a list of measured and predicted phases of these elements, in the same method. Most of those were relaxed by a learned potential and then loosely by DFT, which in a few left the potential's cell as it was.", "In our tests the cohesive energies of 22 transition metals missed by 0.4 eV per atom on average, and a compound carries its elements' errors in proportion.", "A label such as Cs1 counts that element's sites, in the structure's order.", "The formation energy is relative to bcc Cs, fcc Sr (ferromagnetic in r²SCAN+rVV10, unlike the real metal; the moments lower that metal by about 8 meV per Sr atom), fcc Cu and solid Br₂.", "Our list of phases has no other structure of this formula, so none was compared.", "Its gap is called direct or indirect in the zone of the magnetic cell, which is twice as large as the crystal's primitive cell and folds its bands.", "Without a U, the gap in r²SCAN+rVV10 of a compound with moments on an open d shell can be several times too narrow.", "r²SCAN+rVV10 can choose the wrong magnetic order, or give one to a crystal that really has none."], "caution": "Some of these results are doubtful; see the notes after them.", "structure": {"cell": {"a": 7.613, "c": 9.438}, "sites": [["Cs", "1a", 0, 0, 0], ["Cs", "2d", "1/3", "2/3", 0.3276], ["Sr", "1b", 0, 0, 0.5], ["Cu", "2d", "1/3", "2/3", 0.8495], ["Br", "3e", 0.5, 0, 0], ["Br", "6i", 0.1772, 0.8228, 0.6888]], "relaxed_in": "r²SCAN+rVV10", "before_relaxation": {"source": "a calculated one from the Alexandria database", "space_group": "P-3m1", "cell": {"a": 7.75, "c": 9.647}, "sites": [["Cs", "1a", 0, 0, 0], ["Cs", "2d", "1/3", "2/3", 0.3244], ["Sr", "1b", 0, 0, 0.5], ["Cu", "2d", "1/3", "2/3", 0.8484], ["Br", "3e", 0.5, 0, 0], ["Br", "6i", 0.1769, 0.8231, 0.6895]]}}, "values": {"formation_energy_eV_per_atom": -1.456, "energy_above_hull_meV_per_atom": 56, "cohesive_energy_eV_per_atom": 3.18, "band_gap_eV": 0.2, "gap_is_direct": false, "least_direct_gap_eV": 0.22, "density_g_per_cm3": 4.67, "volume_Å3_per_atom": 31.58, "magnetic_order": "antiferromagnetic", "kind_of_order_is_decided_in_this_method": false, "net_moment_μB_per_formula_unit": 0.0, "dimensions_of_bonding": 3, "is_polar": false, "nearest_neighbours_Å": {"Cu–Br": 2.56, "Sr–Br": 2.94, "Cs–Br": 3.75}, "neighbours": {"Cs1": "12 Br (6 at 3.75 and 6 at 3.81 Å) [CsBr₁₂ cuboctahedron]", "Cs2": "12 Br (3 at 3.79, 6 at 3.81 and 3 at 3.98 Å) [CsBr₁₂ cuboctahedron]", "Sr": "6 Br at 2.94 Å [SrBr₆ octahedron]", "Cu": "6 Br (3 at 2.56 and 3 at 2.62 Å) [CuBr₆ octahedron]", "Br1": "2 Cu at 2.62 Å (180° apart) and 4 Cs (2 at 3.79 and 2 at 3.81 Å)", "Br2": "1 Cu at 2.56 Å, 1 Sr at 2.94 Å and 4 Cs (1 at 3.75, 2 at 3.81 and 1 at 3.98 Å)"}, "lowest_mixture_of_other_formulas": [{"formula": "CsCuBr3", "space_group": "I4/mmm", "share_of_atoms": 0.667, "formation_energy_eV_per_atom": -1.117, "structure_is_by_analogy": true}, {"formula": "CsSr2Br5", "space_group": "P2_1/c", "share_of_atoms": 0.267, "formation_energy_eV_per_atom": -2.363, "structure_is_by_analogy": true}, {"formula": "CsBr", "space_group": "Pm-3m", "share_of_atoms": 0.067, "formation_energy_eV_per_atom": -2.06, "structure_is_from": "the Materials Project"}], "energy_above_that_mixture_meV_per_atom": 56}, "notes_on_the_results": {"notes": ["Through its 6 Br, Sr shares corners with 6 Cu. Through its 6 Br, Cu shares corners with 3 Sr and 3 Cu (Cu–Br–Cu 180°). That count leaves out Cs.", "The magnetic order is undecided, since the states that were compared may fill their orbitals differently.", "In its magnetic order, a distortion strains the crystal by up to 1.2% and shifts atoms by up to 0.04 Å, which is averaged out in the structure that is given. Before that averaging, Cu has 6 Br (1 at 2.49, 3 at 2.59 and 2 at 2.63 Å)."]}, "run_times": {"relaxation_and_ground_state": ["The learned potential PET-MAD, first guess at the structure, which DFT may not use (15 atoms): 16 s on 4 vCPUs (AMD EPYC).", "r²SCAN+rVV10 single point, 4 runs (15 atoms): from 8 s (36 k-points, light settings) to 27 s (36 k-points, spin-polarised, light settings) on 4 vCPUs (Intel Xeon), summing to 76 s.", "r²SCAN+rVV10 single point, 10 runs (spin-polarised): from 9 s (15 atoms, 4×4×4 k-mesh, light settings) to 32 s (30 atoms, 32 k-points, light settings) on 16 vCPUs (Intel Xeon), summing to 3.1 min.", "r²SCAN+rVV10 relaxation, 2 runs (spin-polarised): 26 s (15 atoms, 100 k-points, 4 steps) and 30 s (30 atoms, 18 k-points, 5 steps) on 16 vCPUs (Intel Xeon).", "r²SCAN+rVV10 single point with band energies, 3 runs (30 atoms, 48 k-points, spin-polarised): from 77 s (bands at 15 k-points) to 2.0 min (bands at 72 k-points) on 16 vCPUs (Intel Xeon), summing to 4.6 min.", "Together these used 2.4 vCPU-hours."]}}